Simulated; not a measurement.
{"material": "amorphous SiO₂/largely crystalline HfO₂ with an oxide layer of 50% In and 50% U", "family": "dipole layers between amorphous silica and largely crystalline hafnia", "design": {"dopant": "U", "codopant": "In", "share": 50}, "added_cations_1e14_per_cm2": {"In": 3.63, "U": 3.63}, "method": "Learned potentials made this structure. NEP89 quenched the two films, and PET-MAD relaxed them, and then, with every mass set to 25 u, melted the middle of the stack at 5000 K, held it at 3200 K for 4.5 ps, cooled it to 1400 K in 9 ps and then to 100 K, and relaxed it. r²SCAN at 500 eV (PAW, Γ point, dipole correction) then relaxed it for up to 12 steps, towards 0.12 eV/Å. Atoms tagged 0 stayed where the potentials put them, and those tagged 2 moved as one body. The undoped stacks' and crystalline oxides' values were calculated beforehand in the DFT code, with the same PAW files. A threshold shift is the vacuum step of a blank, which is the same stack with a layer of HfO₂, less this stack's.", "check_against_measurements": "This method missed its check: for six elements, differences between mean shifts were 0.32 V off, where 0.25 was allowed and predicting no change gives 0.44. That supports a large change's direction, and not its size. The other quantities are unchecked. No measured shift was compared for In. No measured shift was compared for U.", "limits": "There is no silicon channel, gate metal or fixed charge, and the layer was put at the interface by hand. The potentials have no explicit long-range electrostatics. PET-MAD's energies favour large dipoles more than r²SCAN's do, so it probably exaggerates differences between layers. The slab's free faces can set its gap. The melt's height is fixed by an assumed volume for each oxide, which the added thickness mostly repeats.", "note": "This is one small glass. Its step scatters from glass to glass by 0.6 to 1.2 V, depending on the layer, so only the mean of many is a prediction. A state's shares are as the DFT code divides it among the atoms, and another division would give other shares.", "zero_of_the_shifts": "The blank only adds HfO₂ to HfO₂, which should shift nothing, yet its vacuum step lies 0.26 ± 0.05 V from that of the stack with no layer, for an unknown cause. So the zero of these shifts is unsure by about that much, and those from the blank were mostly more negative than the measured ones. This layer's mean shift is negative from the blank and positive from the stack with no layer, so the calculation doesn't show which way it moves a threshold.", "threshold_shift_of_all_cells_V": {"mean": -0.14, "standard_error": 0.062, "cells": 125, "mean_from_the_stack_with_no_layer": 0.115}, "r2SCAN": {"vacuum_step_hafnia_less_silica_eV": -0.735, "slab_gap_eV": 0.949, "highest_filled_state_shares": {"O": 0.92, "Si": 0.0, "Hf": 0.07, "In": 0.0, "U": 0.01}, "lowest_empty_state_shares": {"O": 0.08, "Si": 0.0, "Hf": 0.0, "In": 0.0, "U": 0.92}, "threshold_shift_V": -1.094, "largest_force_left_eV_per_angstrom": 0.117, "dopants": {"In": {"effective_coordination_number": 3.88, "oxygen_bond_angstrom": 2.07, "share_of_its_oxygens_on_Si": 0.46, "share_of_its_oxygens_on_Hf": 0.31}, "U": {"effective_coordination_number": 4.79, "oxygen_bond_angstrom": 2.046, "share_of_its_oxygens_on_Si": 0.32, "share_of_its_oxygens_on_Hf": 0.45}}, "Si_O_Si_bridges": 39, "oxygens_on_one_Si": 18, "O_O_bonds": 0}, "structure_from_the_learned_potentials": {"cell_angstrom": [10.5, 10.5, 30.0], "elements": "O O Si O O Si O O O O Si Si O Si O O Si Si Si O Si O O O Si Si O O O O Si Si O O O O Si O O O O O Si O Si Si O Si O O O O Si O O O O O O O O Si O Si Si Si O O Si O O O O O Hf O O O O O O Hf Hf Hf Hf O Hf Hf O O O O O O O Hf O Hf O O O O O O Hf O Hf Hf O O Hf O Hf O O O O O Hf Hf Hf O O Hf O O O Hf O O O Hf Hf O O Hf O O O O Hf Hf O O O O In O In U O O O O O O O O U U O O O O O In O O U In", "tags": "10011100110111100111001010010100011010000001010000110001011001111111010121122121211112211111222221211221122211222122111111112222111221221211222211111111111111111111111111", "positions_angstrom": [[0.468, 3.336, 12.016], [4.109, 6.675, 7.577], [1.584, 4.051, 8.1], [7.25, 9.689, 12.624], [7.849, 5.893, 10.817], [1.664, 5.68, 10.691], [2.352, 7.379, 5.824], [8.678, 5.124, 7.717], [7.181, 7.505, 18.776], [8.825, 3.256, 9.823], [1.629, 8.667, 6.544], [9.2, 6.268, 11.662], [5.117, 2.443, 13.097], [1.966, 8.489, 9.788], [7.224, 1.335, 10.936], [1.655, 8.47, 8.17], [7.398, 9.168, 8.633], [3.485, 8.709, 13.995], [7.917, 10.462, 11.377], [3.232, 9.529, 9.926], [3.836, 0.393, 6.402], [2.869, 3.189, 7.632], [3.71, 7.532, 12.906], [0.127, 3.354, 7.936], [3.987, 5.981, 12.569], [7.943, 5.652, 6.353], [7.91, 9.407, 5.533], [0.934, 8.889, 10.987], [6.96, 10.434, 7.713], [3.586, 1.63, 10.458], [5.672, 6.67, 7.996], [6.789, 10.482, 6.092], [5.194, 10.15, 5.852], [1.525, 0.956, 9.106], [1.856, 6.082, 16.523], [5.534, 3.272, 6.758], [7.998, 8.374, 13.302], [0.074, 8.82, 6.056], [6.182, 8.06, 8.692], [6.534, 6.389, 6.665], [7.602, 4.289, 5.481], [2.514, 9.981, 6.15], [3.943, 3.288, 6.402], [1.76, 4.301, 9.73], [9.007, 8.393, 6.259], [0.098, 0.83, 16.195], [3.984, 0.674, 8.007], [2.973, 6.073, 6.571], [8.116, 2.613, 7.384], [3.692, 1.853, 5.648], [0.08, 6.019, 10.81], [2.402, 6.932, 10.006], [9.042, 3.619, 8.231], [3.614, 4.779, 5.748], [7.008, 1.477, 5.448], [5.192, 5.911, 11.488], [8.846, 6.849, 5.706], [2.595, 5.326, 11.97], [9.477, 0.315, 11.767], [8.65, 8.45, 7.857], [5.913, 5.393, 8.965], [3.089, 0.546, 9.327], [8.449, 2.982, 12.543], [7.785, 2.854, 11.074], [2.78, 2.199, 17.018], [6.35, 5.292, 10.549], [8.977, 7.83, 12.052], [6.452, 3.725, 10.859], [7.038, 2.917, 6.218], [7.87, 9.52, 10.089], [1.665, 5.462, 7.322], [4.489, 4.238, 18.984], [0.588, 5.976, 24.546], [9.219, 2.37, 20.946], [3.058, 4.373, 20.414], [8.228, 7.718, 22.537], [5.508, 0.722, 22.732], [3.864, 2.814, 15.913], [8.273, 2.466, 24.492], [4.057, 9.492, 20.866], [0.583, 2.477, 24.551], [5.787, 5.923, 18.906], [3.089, 7.779, 20.297], [8.25, 3.454, 16.942], [3.236, 7.45, 17.181], [0.581, 9.479, 24.552], [6.98, 4.217, 24.119], [8.402, 7.697, 20.365], [7.006, 9.367, 20.724], [2.024, 3.638, 17.214], [8.338, 10.375, 18.565], [2.264, 6.126, 19.153], [8.228, 4.215, 22.534], [8.272, 9.463, 24.498], [5.507, 4.222, 22.729], [1.73, 7.728, 24.123], [0.258, 0.724, 22.735], [3.445, 0.775, 20.216], [2.978, 7.734, 22.536], [3.907, 2.572, 20.938], [2.346, 8.835, 18.316], [8.228, 0.714, 22.539], [5.507, 7.725, 22.731], [6.666, 4.569, 17.718], [5.669, 2.649, 18.433], [0.256, 7.727, 22.736], [4.392, 2.473, 23.018], [6.979, 7.718, 24.122], [5.74, 1.091, 19.742], [9.253, 8.97, 14.191], [1.728, 0.727, 24.126], [8.277, 5.962, 24.492], [9.644, 2.472, 23.021], [7.004, 5.444, 20.39], [5.831, 2.47, 24.546], [3.024, 9.479, 24.497], [3.708, 1.646, 18.226], [1.25, 8.324, 20.514], [8.606, 4.219, 20.298], [3.044, 4.723, 15.538], [0.606, 9.512, 19.133], [9.487, 9.519, 20.787], [4.163, 6.049, 20.924], [0.907, 4.994, 18.213], [2.979, 4.225, 22.533], [3.029, 5.977, 24.487], [3.026, 2.48, 24.495], [9.646, 5.971, 23.02], [7.606, 2.726, 19.11], [9.513, 6.013, 20.867], [6.563, 2.032, 16.752], [9.642, 9.474, 23.024], [6.977, 0.717, 24.124], [10.405, 9.88, 16.922], [5.835, 5.971, 24.543], [4.396, 5.974, 23.015], [1.585, 4.103, 14.358], [0.258, 4.222, 22.735], [9.435, 5.476, 13.042], [1.695, 1.159, 16.506], [1.733, 4.225, 24.121], [4.391, 9.474, 23.022], [5.83, 9.47, 24.55], [2.978, 0.731, 22.54], [9.546, 1.892, 16.808], [1.567, 0.636, 19.734], [1.4, 2.168, 10.709], [9.686, 4.144, 15.531], [6.384, 5.971, 15.275], [7.786, 0.588, 20.316], [6.929, 7.322, 13.813], [9.692, 7.9, 18.599], [8.08, 6.811, 16.308], [1.271, 3.87, 19.784], [0.003, 0.944, 14.539], [7.162, 4.047, 15.17], [4.515, 7.507, 18.724], [1.822, 8.975, 13.923], [0.352, 9.862, 12.922], [10.159, 3.618, 13.75], [4.332, 5.248, 13.983], [3.756, 8.319, 15.518], [4.316, 10.0, 13.614], [7.068, 9.449, 16.201], [1.771, 0.779, 12.322], [3.949, 1.014, 12.392], [9.424, 4.562, 18.367], [4.607, 5.897, 16.528], [8.366, 8.586, 17.128], [5.815, 2.485, 14.9]]}, "structure_after_r2SCAN": {"cell_angstrom": [10.5, 10.5, 30.0], "elements": "O O Si O O Si O O O O Si Si O Si O O Si Si Si O Si O O O Si Si O O O O Si Si O O O O Si O O O O O Si O Si Si O Si O O O O Si O O O O O O O O Si O Si Si Si O O Si O O O O O Hf O O O O O O Hf Hf Hf Hf O Hf Hf O O O O O O O Hf O Hf O O O O O O Hf O Hf Hf O O Hf O Hf O O O O O Hf Hf Hf O O Hf O O O Hf O O O Hf Hf O O Hf O O O O Hf Hf O O O O In O In U O O O O O O O O U U O O O O O In O O U In", "tags": "10011100110111100111001010010100011010000001010000110001011001111111010121122121211112211111222221211221122211222122111111112222111221221211222211111111111111111111111111", "positions_angstrom": [[0.495, 3.347, 12.032], [4.109, 6.675, 7.577], [1.584, 4.051, 8.1], [7.34, 9.744, 12.639], [7.88, 5.937, 10.766], [1.687, 5.676, 10.656], [2.352, 7.379, 5.824], [8.678, 5.124, 7.717], [7.289, 7.603, 18.65], [8.858, 3.27, 9.83], [1.629, 8.667, 6.544], [9.23, 6.299, 11.605], [5.333, 2.331, 12.983], [2.016, 8.476, 9.765], [7.281, 1.345, 10.897], [1.655, 8.47, 8.17], [7.398, 9.168, 8.633], [3.526, 8.7, 13.936], [7.975, 10.48, 11.354], [3.253, 9.54, 9.915], [3.836, 0.393, 6.402], [2.869, 3.189, 7.632], [3.723, 7.55, 12.818], [0.127, 3.354, 7.936], [4.019, 6.004, 12.49], [7.943, 5.652, 6.353], [7.91, 9.407, 5.533], [0.986, 8.854, 10.979], [6.96, 10.434, 7.713], [3.533, 1.661, 10.45], [5.672, 6.67, 7.996], [6.789, 10.482, 6.092], [5.194, 10.15, 5.852], [1.502, 0.923, 9.096], [1.97, 5.994, 16.396], [5.534, 3.272, 6.758], [8.04, 8.382, 13.272], [0.074, 8.82, 6.056], [6.182, 8.06, 8.692], [6.534, 6.389, 6.665], [7.602, 4.289, 5.481], [2.514, 9.981, 6.15], [3.943, 3.288, 6.402], [1.756, 4.294, 9.722], [9.007, 8.393, 6.259], [0.256, 0.837, 16.083], [3.984, 0.674, 8.007], [2.973, 6.073, 6.571], [8.116, 2.613, 7.384], [3.692, 1.853, 5.648], [0.11, 6.045, 10.765], [2.447, 6.921, 9.973], [9.042, 3.619, 8.231], [3.614, 4.779, 5.748], [7.008, 1.477, 5.448], [5.219, 5.972, 11.417], [8.846, 6.849, 5.706], [2.614, 5.338, 11.938], [9.559, 0.319, 11.67], [8.65, 8.45, 7.857], [5.913, 5.393, 8.965], [3.08, 0.56, 9.323], [8.491, 2.958, 12.548], [7.815, 2.865, 11.081], [2.974, 2.131, 16.867], [6.384, 5.316, 10.526], [9.035, 7.863, 12.013], [6.5, 3.76, 10.874], [7.038, 2.917, 6.218], [7.854, 9.504, 10.096], [1.665, 5.462, 7.322], [4.694, 4.235, 18.88], [0.817, 5.977, 24.408], [9.427, 2.368, 20.806], [3.252, 4.357, 20.297], [8.457, 7.718, 22.4], [5.736, 0.722, 22.595], [4.018, 2.737, 15.724], [8.501, 2.466, 24.354], [4.253, 9.474, 20.711], [0.811, 2.477, 24.414], [5.944, 5.952, 18.88], [3.277, 7.771, 20.178], [8.394, 3.558, 16.843], [3.35, 7.359, 17.082], [0.81, 9.479, 24.415], [7.209, 4.217, 23.981], [8.56, 7.62, 20.232], [7.188, 9.382, 20.658], [2.227, 3.569, 17.104], [8.344, 10.405, 18.408], [2.46, 6.09, 19.012], [8.457, 4.215, 22.396], [8.501, 9.463, 24.36], [5.736, 4.222, 22.591], [1.959, 7.728, 23.986], [0.486, 0.725, 22.598], [3.63, 0.764, 20.109], [3.207, 7.734, 22.399], [4.122, 2.571, 20.793], [2.454, 8.777, 18.126], [8.457, 0.714, 22.402], [5.736, 7.726, 22.593], [6.837, 4.629, 17.644], [5.841, 2.637, 18.345], [0.484, 7.727, 22.599], [4.621, 2.473, 22.88], [7.207, 7.718, 23.984], [5.918, 1.079, 19.639], [9.311, 8.917, 14.186], [1.957, 0.727, 23.989], [8.506, 5.962, 24.354], [9.872, 2.472, 22.883], [7.308, 5.642, 20.293], [6.06, 2.471, 24.408], [3.252, 9.479, 24.359], [3.903, 1.604, 18.081], [1.435, 8.295, 20.384], [8.822, 4.227, 20.208], [3.169, 4.652, 15.426], [0.786, 9.491, 19.014], [9.656, 9.537, 20.615], [4.415, 6.045, 20.759], [1.095, 4.928, 18.098], [3.208, 4.225, 22.395], [3.258, 5.977, 24.35], [3.255, 2.48, 24.357], [9.874, 5.971, 22.882], [7.754, 2.769, 19.043], [9.783, 6.004, 20.728], [6.767, 2.073, 16.664], [9.87, 9.474, 22.886], [7.206, 0.717, 23.986], [10.492, 9.966, 16.902], [6.064, 5.971, 24.405], [4.624, 5.974, 22.877], [1.617, 4.007, 14.299], [0.486, 4.222, 22.597], [9.454, 5.491, 12.982], [1.865, 1.122, 16.33], [1.962, 4.225, 23.984], [4.62, 9.475, 22.884], [6.059, 9.47, 24.412], [3.207, 0.731, 22.402], [9.755, 2.037, 16.504], [1.772, 0.605, 19.594], [1.272, 2.104, 10.7], [9.815, 4.44, 15.497], [6.462, 5.956, 15.169], [7.958, 0.581, 20.216], [6.955, 7.312, 13.692], [9.788, 7.93, 18.481], [8.098, 6.823, 16.203], [1.481, 3.814, 19.66], [0.117, 0.781, 14.431], [7.326, 4.047, 15.038], [4.673, 7.494, 18.575], [1.857, 8.934, 13.913], [0.396, 9.796, 12.871], [10.18, 3.686, 13.77], [4.401, 5.22, 13.857], [3.867, 8.241, 15.418], [4.316, 10.02, 13.575], [7.136, 9.386, 16.036], [1.781, 0.713, 12.297], [3.982, 1.038, 12.355], [9.612, 4.555, 18.283], [4.688, 5.793, 16.386], [8.442, 8.6, 17.015], [6.02, 2.419, 14.792]]}, "run_times": ["melt and quench of 2 cells with the learned potential PET-MAD, 64 runs (170 atoms): 2,720 to 5,560 s each on 4 vCPUs (AMD EPYC, Intel Xeon).", "r²SCAN relaxation, 128 runs (170 atoms): 458 to 3,159 s each on 16 vCPUs (AMD EPYC, Intel Xeon).", "HSE06 single point, 4 runs (170 atoms): 828 to 1,350 s each on 16 vCPUs (AMD EPYC, Intel Xeon)."]}